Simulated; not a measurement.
{"formula": "Lu3CuO6", "space_group": "P-1", "property": "surface energy and band edges", "of": {"face": "(0 1 2)", "termination": "O, with O at 0.26 Å and LuO at 0.91 Å beneath it as cut"}, "method": {"name": "r²SCAN on a slab, with HSE06 for the band edges that are marked so", "program": "dft", "known_error": "In our tests on ten faces, ionisation energies were on average 0.4 eV off in HSE06 and 0.8 in r²SCAN, and up to 1.1 and 1.7 too low (MgO), and seven faces' affinities 0.3 and 0.4 eV off on average, and up to 0.9 and 1.2; the surface energy is untested."}, "notes": ["The band edges are the crystal's own, and leave out the face's states in the gap.", "The cut breaks 9.2 Lu–O (2.16 to 2.41 Å) and 4.6 Cu–O (1.83 Å) bonds per nm², for the two new faces together.", "The slab is bare and stoichiometric. A learned potential (PET-OMat) chose its cut and starting positions, from which r²SCAN relaxed it, with its middle held. A reconstruction may have been missed.", "The remaining notes are on the crystal's structure and ground state.", "In our tests on oxides and fluorides of Cu or Ag that is beyond divalent, the gap in r²SCAN was typically 45 to 65% narrower than HSE06's, which may itself be too wide."], "values": {"surface_energy_J_per_m2": 1.27, "ionisation_energy_eV": 6.38, "electron_affinity_eV": 5.74, "ionisation_energy_hse06_eV": 7.3, "electron_affinity_hse06_eV": 5.41, "gap_at_face_eV": 0.23, "empty_surface_states_below_conduction_bottom_eV": 0.41, "tensile_surface_stress_averaged_over_directions_N_per_m": 2.8, "outer_atoms_move_out_from_slab_middle_A": {"O": -0.09}}, "structure": {"cell": {"a": 3.459, "b": 5.314, "c": 6.786, "alpha": 90.28, "beta": 102.15, "gamma": 91.86}, "sites": [["Lu", "1a", 0, 0, 0], ["Lu", "2i", 0.3912, 0.4658, 0.7314], ["Cu", "1b", 0, 0, 0.5], ["O", "2i", 0.1253, 0.8111, 0.2967], ["O", "2i", 0.155, 0.3019, 0.3939], ["O", "2i", 0.4742, 0.7417, 0.9729]], "relaxed_in": "r²SCAN", "starting_structure": "a calculated one, made by putting other elements into a structure from the Materials Project or the Crystallography Open Database and relaxing it with the learned potential PET-OMat", "slab": {"atoms": 60, "thickness_A": 16.8, "surface_cell": {"a": 3.46, "b": 12.64, "gamma": 85.1}}}, "ground_state": {"method": "r²SCAN", "program": "dft", "energy_above_hull_meV_per_atom": 25, "magnetic_order": "none"}, "run_times": {"this_property": ["The learned potential PET-OMat, first guess at the structure, which DFT may not use (10 atoms): 9 s on 4 vCPUs (Intel Xeon).", "The learned potential PET-OMat, screening and relaxations of candidate slabs, 3 runs (at most 128 atoms): from 55 s (1 face) to 7.1 min (15 faces) on 16 vCPUs (AMD EPYC), summing to 9.3 min.", "r²SCAN relaxation in a fixed cell, 7 runs (cell with vacuum): from 42 s (40 atoms, 16 k-points, 6 steps) to 4.2 min (60 atoms, 36 k-points, 5 steps) on 16 vCPUs (AMD EPYC), summing to 12 min.", "r²SCAN single point, 15 runs: from 10 s (10 atoms, 351 k-points) to 8.2 min (60 atoms, 81 k-points, cell with vacuum) on 16 vCPUs (AMD EPYC), summing to 25 min.", "r²SCAN single point with band energies, 2 runs (60 atoms, cell with vacuum): 99 s (25 k-points, bands at 20 k-points) and 1.9 min (27 k-points, bands at 29 k-points) on 16 vCPUs (AMD EPYC).", "r²SCAN single point with band energies, 2 runs (10 atoms, bands at 1 k-point): 22 s (128 k-points) and 28 s (162 k-points) on 4 vCPUs (AMD EPYC).", "HSE06 single point with band energies (10 atoms, 128 k-points, bands at 3 k-points): 41 s on 16 vCPUs (AMD EPYC).", "HSE06 single point, 3 runs (40 atoms, cell with vacuum): from 36 min (9 k-points) to 2.0 h (16 k-points) on 16 vCPUs (AMD EPYC), summing to 3.3 h.", "Together these used 66 vCPU-hours.", "These runs were for 3 cuts of its faces together."]}}